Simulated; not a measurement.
{"formula": "BaLaCuO2(BO3)", "space_group": "P4bm", "property": "lattice thermal conductivity", "of": {"temperature_K": 600}, "method": {"name": "the phonons' Boltzmann equation with three-phonon, four-phonon and isotope scattering but none by spins, and wave-like tunnelling between branches, on forces from r²SCAN", "program": "The DFT code, phono3py 4.13 and FourPhonon 1.3, with our own scripts for the force constants", "known_error": "In our tests near 300 K, some in PBEsol, crystals that were too anharmonic for this method or had imaginary modes came out at 0.3 to 4 times the measured value."}, "notes": ["The forces are those of the antiferromagnetic state that was calculated, at 0 K. Heat that the spins carry is left out, and so is their scattering of phonons. That scattering would lower the lattice's part, above all where the spins are disordered. In our test at 300 K, MnF₂, MnO and MnTe, and NiO and Fe₂O₃ with a U, came out at 0.7 to 1.4 times their measured conductivities, but Cr₂O₃ at 3.4 times.", "An element's sites are numbered in the order in which the structure lists them.", "Wavevectors q are in the reciprocal axes of the conventional cell.", "The remaining notes are on the crystal's structure and ground state.", "r²SCAN can choose the wrong magnetic order, or give one to a crystal that really has none."], "caution": "Some of these results are doubtful; see the notes after them.", "structure": {"cell": {"a": 5.564, "c": 7.543}, "sites": [["Ba", "2a", 0, 0, 0], ["La", "2a", 0, 0, 0.4951], ["Cu", "2b", 0.5, 0, 0.2656], ["B", "2b", 0.5, 0, 0.7666], ["O", "2b", 0.5, 0, 0.9502], ["O", "4c", 0.1541, 0.6541, 0.6791], ["O", "4c", 0.2519, 0.7519, 0.284]], "relaxed_in": "r²SCAN", "starting_structure": "a measured one from the Crystallography Open Database"}, "values": {"conductivity_W_per_m_K": null}, "ground_state": {"method": "r²SCAN", "program": "dft", "energy_above_hull_meV_per_atom": 0, "magnetic_order": "antiferromagnetic"}, "notes_on_the_results": {"notes": ["The conductivity isn't settled, since at 600 K the calculated widths of its phonons are on average 9.4% of their frequencies, and we trust this perturbation theory only up to 8%. Without four-phonon scattering, whose calculated rates are unsure once they are so high, the mean width would be 5.1%. The fitted force constants give no imaginary phonon.", "The solution itself came to 1.39 W/(m K), as a mean over directions. That and the figures below may be far off, and count as no values. In our tests, crystals that were too anharmonic mostly came out at 0.4 to 0.9 times their measured conductivities, but CuI at 4 times. The force constants were fitted to the forces in 78 randomly displaced supercells, with Born charges found by perturbation theory with PBEsol+U, on the crystal as relaxed in that, with a U of 7 eV on Cu.", "By direction, the solution came to 1.65 W/(m K) in the plane of a and b, and 0.88 along c.", "The heat capacity is 2.90 MJ/(m³ K). In displacements as large as classical thermal motion's, the cubic forces are 21% of the harmonic ones. The strongest bonds set that figure, which says little of a loosely held atom. Over all the modes, most of which carry little heat, the phonons' widths are on average 9.4% of their frequencies, and would be 5.1% without four-phonon scattering. Four-phonon collisions make 30% of the scattering of those that carry the heat.", "Half of the heat is carried by phonons below 56 cm⁻¹, and nine tenths below 412, in a spectrum that reaches 1311 and whose widest gap runs from 919 to 1198. Half is carried by free paths of over 4.8 nm, in modes that hold 0.82% of the heat capacity. Half is carried by phonons that are faster than 2.6 km/s, and half by those that live longer than 1.8 ps. These medians follow whichever modes still carry the heat, so more scattering can raise them.", "By frequency, in steps of 50 cm⁻¹ from zero, the shares of the heat are 45, 19, 6, 6, 5, 4, 2, 2, 5 and 4%, with 2% above 500. By branch, counted from the lowest at each wavevector, the first 6 carry 21, 20, 16, 1, 2 and 1%, and the other 48 together 39%.", "These are the 8 modes with the largest shares of the heat on this mesh of 405 wavevectors, each with its number of equivalent wavevectors, its frequency, speed and lifetime, and their joint share: branch 3 at q = (1/9, 0, 0), ×4, 41 cm⁻¹, 6.0 km/s, 7.1 ps, 7.8%; branch 1 at q = (1/9, 0, 0), ×4, 18 cm⁻¹, 2.7 km/s, 22 ps, 4.8%; branch 2 at q = (1/9, 0, 1/5), ×8, 36 cm⁻¹, 3.0 km/s, 7.0 ps, 4.3%; branch 2 at q = (1/9, 0, 0), ×4, 22 cm⁻¹, 3.2 km/s, 11 ps, 3.4%; branch 3 at q = (0, 0, 1/5), ×2, 46 cm⁻¹, 5.0 km/s, 5.4 ps, 3.1%; branch 2 at q = (1/9, 1/9, 0), ×4, 33 cm⁻¹, 3.3 km/s, 9.8 ps, 3.0%; branch 1 at q = (1/9, 0, 1/5), ×8, 32 cm⁻¹, 2.8 km/s, 5.0 ps, 2.6%; branch 1 at q = (1/9, 1/9, 1/5), ×8, 39 cm⁻¹, 2.9 km/s, 4.7 ps, 2.3%. The modes nearest Γ also stand for the longer waves that the mesh misses, so their shares, and those of the lowest frequencies, depend on the mesh. The four-phonon rates are sampled at random, so the lifetime and share of a mode that is scattered mostly that way can be far off.", "It would be 43% higher without four-phonon scattering, 1% higher with one isotope of each element, and the same by relaxation times, which treat every collision as resisting the flow. Tunnelling between modes gives 35% of it, or 0.49 W/(m K), which is left out of the shares of the heat above. Our own correction for the longest sound waves, which phono3py's mesh samples poorly, gives 9% of the conductivity. In grains of 100 nm, whose walls scatter every phonon, it is 1.28 W/(m K), or 92% as much. Of the heat in those grains, tunnelling aside, half is carried below 71 cm⁻¹ and nine tenths below 428, and the lowest three branches carry 52%. With the bulk crystal's tunnelling, the conductivity within such a grain is 1.51 W/(m K) along a, 1.51 along b and 0.81 along c. Tunnelling isn't calculated again for the mean values without four-phonon scattering, with one isotope of each element and in grains, but is held at 0.49 W/(m K).", "By the fitted force constants, the lowest optical mode at Γ is 69 cm⁻¹, moving the atoms mostly along c, with 78% of its kinetic energy on Ba and 21% on La; and the lowest mode of the waves that double the cell, at Z, is 44 cm⁻¹, moving the atoms mostly perpendicular to c, with 36% of its kinetic energy on La, 27% on O (19% on O2), 21% on Ba and 14% on Cu.", "At 600 K its phonons are strongly damped. Heat then also shifts their frequencies, which is left out, and can change the value by a third or more.", "A separate calculation of its harmonic spectrum, by frozen waves, found no imaginary mode at its own wavevectors.", "The remaining notes are on the crystal's structure and ground state.", "Without a U, the gap in r²SCAN of a compound with moments on an open d shell can be several times too narrow."]}, "run_times": {"this_property": ["Drawing of randomly displaced supercells: 2 s on 4 vCPUs (AMD EPYC).", "r²SCAN single point, 82 runs (spin-polarised): from 19 s (54 atoms, 9 k-points) to 1.7 min (90 atoms, 18 k-points) on 16 vCPUs (AMD EPYC), summing to 56 min.", "PBEsol+U single point, 4 runs (18 atoms, 36 k-points, spin-polarised): from 14 s (light settings) to 22 s on 4 vCPUs (AMD EPYC), summing to 68 s.", "PBEsol+U single point, 2 runs (18 atoms, spin-polarised): 20 s (245 k-points) and 26 s (256 k-points) on 16 vCPUs (AMD EPYC).", "PBEsol+U search for the lowest filling of the orbitals, 2 runs (18 atoms, 18 k-points, spin-polarised, light settings): 13 to 17 s each on 4 vCPUs (AMD EPYC).", "PBEsol+U relaxation (18 atoms, 72 k-points, spin-polarised, 8 steps): 26 s on 16 vCPUs (AMD EPYC).", "PBEsol+U single point with band energies, 2 runs (18 atoms, 245 k-points, spin-polarised): 27 s (bands at 31 k-points) and 37 s (bands at 121 k-points) on 16 vCPUs (AMD EPYC).", "PBEsol+U DFPT permittivity and Born charges with their ground state (18 atoms, 96 k-points, 384-point k-mesh for the field's response in a reduced basis, spin-polarised): 4.7 min on 16 vCPUs (AMD EPYC).", "phono3py and FourPhonon, phonon Boltzmann transport with three-phonon scattering and randomly sampled four-phonon processes, after a fit of force constants to given forces (18 atoms, 405 three-phonon q-points): 2.7 min on 16 vCPUs (AMD EPYC).", "Together these used 18 vCPU-hours."]}}